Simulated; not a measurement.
{"formula": "RhGa3", "space_group": "P4_2/mnm", "property": "relaxed structure and ground state", "method": {"name": "PBEsol", "program": "VASP 6.6.1", "in_general": "The crystal is relaxed with density functional theory in VASP, a plane-wave PAW code, using PBEsol, a GGA functional, with spin. DFT starts from a learned potential's guess (PET-MAD or PET-OMat) where that lies near the starting structure, and from the starting structure too where the guess goes far. A few collinear magnetic orders are tried wherever a moment survives, and the relaxation keeps the starting symmetry unless such an order lowers it. All this is at 0 K, for perfectly ordered crystals, without zero-point energy, spin–orbit coupling, a Hubbard U or long-range dispersion forces. VASP gives the energies, forces and stresses, and our own optimiser moves the atoms and the cell, with the stress corrected for the finite cutoff."}, "structure": {"cell": {"a": 6.468, "c": 6.545}, "sites": [["Rh", "4f", 0.1578, 0.1578, 0], ["Ga", "4c", 0, 0.5, 0], ["Ga", "8j", 0.3544, 0.3544, 0.2506]], "relaxed_in": "PBEsol", "starting_structure": "a calculated one from the Materials Project", "before_relaxation": {"space_group": "P4_2/mnm", "cell": {"a": 6.484, "c": 6.594}, "sites": [["Rh", "4f", 0.1601, 0.1601, 0], ["Ga", "4c", 0, 0.5, 0], ["Ga", "8j", 0.3571, 0.3571, 0.2493]]}}, "values": {"volume_Å3_per_atom": 17.11, "density_g_per_cm3": 7.57, "formation_energy_eV_per_atom": -0.432, "band_gap_eV": 0.0, "magnetic_order": "none"}, "notes_on_the_results": {"notes": ["Relaxed RhGa₃: space group P4_2/mnm, 16 atoms in the primitive cell, 17.11 Å³ per atom, 7.57 g/cm³", "Neighbours: Rh has 8 Ga (2 at 2.43, 2 at 2.44 and 4 at 2.55 Å) and 1 Rh at 2.89 Å. Ga1 has 2 Rh at 2.44 Å (180° apart) and 8 Ga at 2.97 Å. Ga2 has 3 Rh (1 at 2.43 and 2 at 2.55 Å) and 5 Ga (1 at 2.66 and 4 at 2.97 Å).", "Formation energy: −0.432 eV per atom, from fcc Rh (space group Fm-3m) and α-Ga (space group Cmce).", "Magnetism: no moments survive from a start with parallel spins.", "Band gap (PBEsol): none, as the valence and conduction bands overlap, by at least 0.62 eV. The density of states at the Fermi level, averaged over about 0.1 eV, is 0.19 per eV per atom."]}, "run_times": {"this_calculation": ["VASP, PBEsol single point, 2 runs (16 atoms): 47 s (3×3×3 k-mesh, spin-polarised, light settings) and 1.9 min (180 k-points) on 32 vCPUs.", "The learned potential PET-OMat, finite-difference Hessian to precondition DFT's relaxation, 2 runs (16 atoms): 10 to 13 s each on 4 vCPUs.", "VASP, PBEsol relaxation, 2 runs (16 atoms): 4.0 min (5×5×5 k-mesh, 4 steps) and 4.1 min (180 k-points, 3 steps) on 32 vCPUs (AMD EPYC).", "VASP, PBEsol single point with band energies (16 atoms, 180 k-points, bands at 254 k-points): 5.3 min on 32 vCPUs (Intel Xeon).", "Together these used 8.6 vCPU-hours."]}}